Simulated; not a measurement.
{"formula": "IrGe4", "space_group": "Ccce", "property": "relaxed structure and formation energy", "method": {"name": "r²SCAN", "program": "dft", "known_error": "On alloys and other crystals with few anions or none in our tests, it missed measured formation enthalpies by 0.05 eV per atom and volumes by 1.5% on average. Its competing phases and elements may have used one too. Put on one zero, their energies agreed within 0.13 meV per atom in nine of ten, but about one magnetic run in fifty ended in another state."}, "notes": ["A learned potential took the relaxation's first steps, and DFT finished it. No distortion of lower symmetry was looked for, except any that an order of spins or orbitals brings, so the crystal may be unstable against one.", "The values with spin–orbit coupling rest on a further run, with no atom moved. All the others leave it out.", "The hull is built from a list of measured and predicted phases of these elements, in the same method. Most of those were relaxed by a learned potential and then loosely by DFT, which in a few left the potential's cell as it was.", "In our tests the cohesive energies of 22 transition metals missed by 0.4 eV per atom on average, and a compound carries its elements' errors in proportion.", "The states at the Fermi level are averaged over about 0.1 eV.", "The formation energy is relative to fcc Ir and diamond Ge."], "values": {"formation_energy_eV_per_atom": -0.021, "energy_above_hull_meV_per_atom": 139, "cohesive_energy_eV_per_atom": 4.55, "band_gap_eV": 0.0, "states_at_fermi_level_per_eV_per_atom": 0.22, "unenhanced_sommerfeld_coefficient_mJ_per_K2_per_mol_of_atoms": 0.52, "density_g_per_cm3": 9.25, "volume_Å3_per_atom": 17.32, "magnetic_order": "none", "formation_energy_with_spin_orbit_eV_per_atom": -0.015, "band_gap_with_spin_orbit_eV": 0.0, "states_at_fermi_level_with_spin_orbit_per_eV_per_atom": 0.22, "dimensions_of_bonding": 3, "is_polar": false, "nearest_neighbours_Å": {"Ir–Ge": 2.54}, "neighbours": {"Ir": "8 Ge (4 at 2.54 and 4 at 2.58 Å)", "Ge": "2 Ir at 2.54 and 2.58 Å and 5 Ge at 2.65 to 3.07 Å"}, "lowest_mixture_of_other_formulas": [{"formula": "Ge", "share_of_atoms": 0.55}, {"formula": "Ir4Ge5", "space_group": "P-4c2", "share_of_atoms": 0.45, "formation_energy_eV_per_atom": -0.355, "structure_is_from": "the Materials Project"}], "energy_above_that_mixture_meV_per_atom": 139}, "structure": {"origin_choice": 2, "cell": {"a": 6.006, "b": 9.626, "c": 5.993}, "sites": [["Ir", "4a", 0, 0.25, 0.25], ["Ge", "16i", 0.1592, 0.1253, 0.5968]], "relaxed_in": "r²SCAN", "before_relaxation": {"source": "a guess, made by putting other elements into a known structure and scaling its cell", "space_group": "Ccce", "origin_choice": 2, "cell": {"a": 5.787, "b": 10.603, "c": 5.744}, "sites": [["Ir", "4a", 0, 0.25, 0.25], ["Ge", "16i", 0.1771, 0.1224, 0.5747]]}}, "notes_on_the_results": {"notes": ["Another structure of this formula, one from the Materials Project in space group P3_121, lies 101 meV per atom below the crystal. That structure has a formation energy of −0.122 eV per atom and 17.5 Å³ per atom, and is listed with 15 atoms in its primitive cell. On its own mesh of k-points, that structure's gap is zero in r²SCAN. The Materials Project or the COD lists a sample in that space group.", "The relaxed crystal is itself among the listed phases, one built by analogy.", "No moments survive from a start with parallel spins.", "Its electrons could fill whole bands, but these overlap the next by at least 1.80 eV."]}, "run_times": {"relaxation_and_ground_state": ["The learned potential PET-MAD, first guess at the structure, which DFT may not use (10 atoms): 19 s on 4 vCPUs (AMD EPYC).", "r²SCAN single point, 4 runs (10 atoms): from 9 s (180 k-points, light settings) to 20 s (480 k-points) on 4 vCPUs (AMD EPYC), summing to 57 s.", "r²SCAN relaxation (10 atoms, 240 k-points, 11 steps): 17 s on 16 vCPUs (AMD EPYC).", "r²SCAN single point with band energies (10 atoms, 256 k-points, bands at 231 k-points): 15 s on 16 vCPUs (AMD EPYC).", "r²SCAN single point with density of states (10 atoms, 5×5×5 k-mesh, 10×10×10 k-mesh for the density of states): 11 s on 16 vCPUs (AMD EPYC).", "r²SCAN+SOC single point with density of states (10 atoms, 5×5×5 k-mesh, 10×10×10 k-mesh for the density of states): 31 s on 16 vCPUs (AMD EPYC).", "Together these used 25 vCPU-minutes."]}}